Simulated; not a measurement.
{"formula": "Au5In4Sn", "space_group": "I4/m", "property": "Mössbauer parameters", "of": {"nucleus": "197Au"}, "method": {"name": "r²SCAN", "program": "dft", "known_error": "Those of linear gold(I) were 11 to 38% too small, and those of square-planar gold(III) up to 1.9 mm/s off, most of all where the measured one is near zero."}, "notes": ["Spin–orbit coupling is left out, which can move the gradients at and beside Au, In and Sn. In our tests it moved some heavy elements' by next to nothing, and Bi's in Bi₂Se₃ by over half.", "The line was fitted to shifts from −1.47 to +2.45 mm/s, so one outside that range may be further off."], "caution": "Some of these results are doubtful; see the notes after them.", "structure": {"cell": {"a": 8.984, "c": 5.685}, "sites": [["Au", "2a", 0, 0, 0], ["Au", "8h", 0.2022, 0.3974, 0], ["In", "8h", 0.0972, 0.6971, 0], ["Sn", "2b", 0, 0, 0.5]], "relaxed_in": "r²SCAN", "starting_structure": "a calculated one from the Alexandria database"}, "values": {"sites": {"Au1": {"isomer_shift_mm_per_s": null, "quadrupole_splitting_mm_per_s": -0.58, "Vzz_1e21_V_per_m2": -5.51, "asymmetry": 0, "Vzz_axis": "along c (towards a neighbouring Sn)"}, "Au2": {"isomer_shift_mm_per_s": null, "quadrupole_splitting_mm_per_s": -0.37, "Vzz_1e21_V_per_m2": -3.45, "asymmetry": 0.11, "Vzz_axis": "at right angles to c (along its bonds to In and Sn)"}}}, "ground_state": {"method": "r²SCAN", "program": "dft", "energy_above_hull_meV_per_atom": 63, "magnetic_order": "none"}, "notes_on_the_results": {"notes": ["The parameters are for atoms at rest. Velocities are for the γ ray of 77.3 keV. The splitting has the sign of eQVzz, for the ground level's tabulated quadrupole moment Q of +547 mb (Stone, IAEA, INDC(NDS)-0833, 2021). A site's number counts its element's sites in the structure's order.", "At Au1 the isomer shift comes out as +5.69 mm/s.", "At Au1, a coarser mesh of k-points changes the quadrupole splitting by 0.07 mm/s.", "At Au2 the isomer shift comes out as +5.68 mm/s.", "By Löwdin's projections in the DFT code, Au1's d orbitals hold 9.65 electrons, and dxy + dx²−y² − (dxz + dyz)/2 − dz² is +0.02, with z along the axis of Vzz; Au2's d orbitals hold 9.65 electrons, and dxy + dx²−y² − (dxz + dyz)/2 − dz² is +0.01, with z along the axis of Vzz. These counts move charge from anions to cations, so they compare only between sites with like neighbours, and to about 0.03 electron. A positive imbalance makes Vzz more positive, but uneven p orbitals, which aren't counted, often outweigh it.", "The isomer shift is against a source in Pt, from the density at the nucleus by a straight line that is fitted to the measured shifts of 12 sites. It misses those by nearly a fifth of their range, so the shift isn't given as a value."]}, "run_times": {"this_property": ["r²SCAN single point with electric field gradients (10 atoms, 2,048 k-points): 28 s on 16 vCPUs (Intel Xeon).", "r²SCAN single point with electric field gradients on a coarser k-mesh as a check (10 atoms, 864 k-points): 85 s on 4 vCPUs (Intel Xeon).", "r²SCAN single point (10 atoms, 384 k-points): 32 s on 4 vCPUs (AMD EPYC).", "Together these used 15 vCPU-minutes."]}}